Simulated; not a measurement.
{"formula": "Mg2Pb", "space_group": "Pnma", "property": "Bader charges", "method": {"name": "r²SCAN, with Bader's analysis of the density", "program": "our DFT code", "known_error": "In our tests on over 100 crystals, our DFT code's and VASP's mean charges of an element differed by 0.01 e in the median, and by about 0.3 e at most, in perchlorates, where our DFT code's match a calculation with all the electrons."}, "notes": ["A Bader charge is not an oxidation state: in a salt it's usually smaller, and in an alloy it also counts how the atoms share the space.", "Our own script averages the atoms' charges, and gives any maximum of the density on a bond between two like atoms of a non-metal or metalloid to those atoms.", "Electrons between the atoms, as in an electride, count as an atom's unless the density has a maximum there.", "The values leave out spin–orbit coupling.", "The remaining notes are on the crystal's structure and ground state.", "A real form can lie above another if it is made at high pressure or temperature. DFT can also misrank two forms, as r²SCAN puts rutile above anatase, and hcp Co above bcc."], "values": {"mean_charges_e": {"Mg": 1.45, "Pb": -2.89}, "mean_basin_volumes_Å3": {"Mg": 8.8, "Pb": 56.6}}, "structure": {"cell": {"a": 7.619, "b": 4.51, "c": 8.636}, "sites": [["Mg", "4c", 0.0419, 0.25, 0.1691], ["Mg", "4c", 0.1326, 0.25, 0.5541], ["Pb", "4c", 0.2459, 0.25, 0.868]], "relaxed_in": "r²SCAN", "starting_structure": "a calculated one from the Materials Project"}, "ground_state": {"method": "r²SCAN", "program": "our DFT code", "energy_above_hull_meV_per_atom": 65, "magnetic_order": "none"}, "notes_on_the_results": {"notes": ["The remaining notes are on the crystal's structure and ground state.", "The crystal lies 65 meV per atom above another structure of this formula, a measured one (COD 8101623) in space group Fm-3m."]}, "run_times": {"this_property": ["Our DFT code, r²SCAN single point with Bader charges (12 atoms, 320 k-points): 10 s on 16 vCPUs (AMD EPYC)."]}}